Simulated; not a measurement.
{"formula": "FeCr2Se4", "space_group": "C2/m", "property": "Raman spectrum", "method": {"name": "harmonic modes at Γ, from force constants by displacements in r²SCAN", "program": "The DFT code, with our own scripts for the modes and their symmetries", "known_error": "In our tests on 11 magnets with a gap, ten of them with a U, half of 62 measured Raman lines were met within 1.2%, and nine in ten within 3.8%."}, "notes": ["Only a few kinds of bond are examined in naming a mode's motion, so it may also stretch others.", "Scattering by magnons is left out.", "Wavevectors q are in the reciprocal axes of the conventional cell.", "The remaining notes are on the crystal's structure and ground state.", "r²SCAN's large moments can open a gap in a chalcogenide or pnictide of Fe, Co or Ni that is really a metal, as FeSe is, though a real gap may also be over twice as wide.", "r²SCAN can choose the wrong magnetic order, or give one to a crystal that really has none."], "caution": "The crystal's structure or ground state is in some doubt; see the notes after the results.", "values": {"lines_allowed_by_symmetry": 9, "strongest_line_cm-1": null, "strongest_line_percent_of_area": null, "strongest_line_efficiency_1e-9_per_cm_per_sr": null, "total_efficiency_1e-9_per_cm_per_sr": null, "lines": [{"frequency_cm-1": 108, "symmetry": "Bg", "kinetic_energy_and_motion": "Se 72%, Cr 28%"}, {"frequency_cm-1": 110, "symmetry": "Ag", "kinetic_energy_and_motion": "Se 83%, Cr 17%"}, {"frequency_cm-1": 144, "symmetry": "Ag", "kinetic_energy_and_motion": "Se 77%, Cr 23%"}, {"frequency_cm-1": 153, "symmetry": "Bg", "kinetic_energy_and_motion": "Se 99%"}, {"frequency_cm-1": 171, "symmetry": "Ag", "kinetic_energy_and_motion": "Se 95%"}, {"frequency_cm-1": 191, "symmetry": "Ag", "kinetic_energy_and_motion": "Se 89%"}, {"frequency_cm-1": 236, "symmetry": "Bg", "kinetic_energy_and_motion": "Cr 72%, Se 28%; stretches Cr–Se"}, {"frequency_cm-1": 239, "symmetry": "Ag", "kinetic_energy_and_motion": "Cr 65%, Se 35%; stretches Cr–Se"}, {"frequency_cm-1": 261, "symmetry": "Ag", "kinetic_energy_and_motion": "Cr 79%, Se 21%; stretches Cr–Se"}], "optical_modes_by_where_symmetry_allows_them": {"Raman": "6Ag + 3Bg", "infrared": "3Au + 6Bu"}}, "structure": {"cell": {"a": 13.468, "b": 3.65, "c": 6.29, "beta": 118.41}, "sites": [["Fe", "2a", 0, 0, 0], ["Cr", "4i", 0.2563, 0, 0.2374], ["Se", "4i", 0.1228, 0, 0.7909], ["Se", "4i", 0.3643, 0, 0.7028]], "relaxed_in": "r²SCAN", "starting_structure": "a calculated one from the Materials Project"}, "ground_state": {"method": "r²SCAN", "program": "dft", "energy_above_hull_meV_per_atom": 23, "magnetic_order": "antiferromagnetic"}, "notes_on_the_results": {"notes": ["The lines' areas aren't calculated. The DFT code gives a magnet's only in a GGA, and in PBEsol without a U this one has no gap, or almost none.", "Its harmonic spectrum, by frozen waves, has a mode of 248i cm⁻¹ at q = (1/4, 1/4, −1/2). Harmonic force constants are symmetric, but those from this crystal's frozen waves depart from that by up to 1.8 eV/Å², where under 0.01 is usual. So the waves' forces are unsound, perhaps because the electrons didn't keep one state as the atoms moved, and they don't show whether the crystal would distort. The same may have spoilt the numbers here. In a magnet with a gap, an imaginary mode of over half the spectrum's highest frequency may mean that the electrons' calculated state is itself unstable, or nearly so, to another order of charges or orbitals. Its size may then be far off, and it needn't show that the real crystal distorts.", "The remaining notes are on the crystal's structure and ground state.", "Against the structure on which the magnetic orders were first compared, the lowest one's relaxation strains the crystal by up to 2.0% and shifts atoms by up to 0.06 Å."]}, "run_times": {"this_property": ["r²SCAN finite-difference Γ-point phonons with their ground state (14 atoms, 180 k-points, spin-polarised): 30 min on 16 vCPUs (AMD EPYC).", "PBEsol single point (14 atoms, 40 k-points, spin-polarised): 11 s on 4 vCPUs (AMD EPYC).", "Together these used 8.1 vCPU-hours."]}}